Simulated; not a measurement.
{"formula": "Ru6AlSi5", "space_group": "Immm", "property": "surface energy and work function", "of": {"face": "(1 0 0)", "termination": "Ru6AlSi5, with Ru6AlSi5 at 2.06 Å beneath it as cut"}, "method": {"name": "r²SCAN on a slab", "program": "dft", "known_error": "In our r²SCAN tests, work functions were 0.2 eV too low on average and up to 0.7 (37 faces of 16 crystals), and five elements' mean surface energies within 21% of measurement; compounds' are untested."}, "notes": ["The surface stress is rough: in our test on one face of a metal, it went from 0.8 to 1.9 N/m with the mesh and the thickness.", "The cut breaks 27.7 Ru–Si (2.50 to 2.54 Å), 16.6 Ru–Ru (2.87 to 2.94 Å), 5.5 Al–Si (2.89 Å) and 5.5 Ru–Al (2.55 Å) bonds per nm², for the two new faces together.", "The slab is bare and stoichiometric. A learned potential (PET-OMat) chose its cut and starting positions, from which r²SCAN relaxed it. A reconstruction may have been missed, and no other thickness was tried."], "values": {"surface_energy_J_per_m2": 1.96, "work_function_eV": 4.87, "tensile_surface_stress_averaged_over_directions_N_per_m": 4.2, "outer_atoms_move_out_from_slab_middle_A": {"Ru": -0.07, "Al": 0.13, "Si": -0.01}}, "structure": {"cell": {"a": 4.126, "b": 5.841, "c": 12.381}, "sites": [["Ru", "4g", 0, 0.2567, 0], ["Ru", "8l", 0, 0.2466, 0.3308], ["Al", "2b", 0, 0.5, 0.5], ["Si", "2c", 0.5, 0.5, 0], ["Si", "4i", 0, 0, 0.163], ["Si", "4j", 0.5, 0, 0.3325]], "relaxed_in": "r²SCAN", "starting_structure": "a guess, made by putting other elements into another crystal's structure, and relaxing or resizing it with learned potentials", "slab": {"atoms": 60, "thickness_A": 10.3, "surface_cell": {"a": 5.84, "b": 12.38, "gamma": 90.0}}}, "ground_state": {"method": "r²SCAN", "program": "dft", "energy_above_hull_meV_per_atom": 0, "magnetic_order": "none"}, "run_times": {"this_property": ["The learned potential PET-OMat, first guess at the structure, which DFT may not use (12 atoms): 12 s on 4 vCPUs (AMD EPYC).", "The learned potential PET-OMat, screening and relaxations of candidate slabs, 4 runs (at most 112 atoms): from 18 s (1 face) to 4.5 min (15 faces) on 16 vCPUs, summing to 6.2 min.", "r²SCAN relaxation in a fixed cell, 5 runs (cell with vacuum): from 22 s (24 atoms, 63 k-points, 5 steps) to 4.5 min (48 atoms, 30 k-points, 5 steps) on 16 vCPUs (Intel Xeon), summing to 8.0 min.", "r²SCAN single point, 9 runs: from 51 s (12 atoms, 1,600 k-points) to 2.2 min (48 atoms, 56 k-points, cell with vacuum) on 16 vCPUs (Intel Xeon), summing to 11 min.", "Together these used 6.8 vCPU-hours.", "These runs were for 5 cuts of its faces together."]}}